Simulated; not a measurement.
{"material": "amorphous SiO₂/largely crystalline HfO₂ with an oxide layer of La", "family": "dipole layers between amorphous silica and largely crystalline hafnia", "design": {"dopant": "La", "codopant": null, "share": 50}, "added_cations_1e14_per_cm2": {"La": 7.26}, "method": "Learned potentials made this structure. NEP89 quenched the two films, and PET-MAD relaxed them, and then, with every mass set to 25 u, melted the middle of the stack at 5000 K, held it at 3200 K for 4.5 ps, cooled it to 1400 K in 9 ps and then to 100 K, and relaxed it. r²SCAN at 500 eV (PAW, Γ point, dipole correction) then relaxed it for up to 12 steps, towards 0.12 eV/Å. Atoms tagged 0 stayed where the potentials put them, and those tagged 2 moved as one body. The undoped stacks' and crystalline oxides' values were calculated beforehand in the DFT code, with the same PAW files. A threshold shift is the vacuum step of a blank, which is the same stack with a layer of HfO₂, less this stack's.", "check_against_measurements": "This method missed its check: for six elements, differences between mean shifts were 0.32 V off, where 0.25 was allowed and predicting no change gives 0.44. That supports a large change's direction, and not its size. The other quantities are unchecked.", "limits": "There is no silicon channel, gate metal or fixed charge, and the layer was put at the interface by hand. The potentials have no explicit long-range electrostatics. PET-MAD's energies favour large dipoles more than r²SCAN's do, so it probably exaggerates differences between layers. The slab's free faces can set its gap. The melt's height is fixed by an assumed volume for each oxide, which the added thickness mostly repeats.", "note": "This is one small glass. Its step scatters from glass to glass by 0.6 to 1.2 V, depending on the layer, so only the mean of many is a prediction. A state's shares are as the DFT code divides it among the atoms, and another division would give other shares.", "zero_of_the_shifts": "The blank only adds HfO₂ to HfO₂, which should shift nothing, yet its vacuum step lies 0.26 ± 0.05 V from that of the stack with no layer, for an unknown cause. So the zero of these shifts is unsure by about that much, and those from the blank were mostly more negative than the measured ones.", "threshold_shift_of_all_cells_V": {"mean": -0.573, "standard_error": 0.06, "cells": 127, "mean_from_the_stack_with_no_layer": -0.309}, "r2SCAN": {"vacuum_step_hafnia_less_silica_eV": -0.386, "slab_gap_eV": 4.017, "highest_filled_state_shares": {"Si": 0.0, "O": 0.91, "Hf": 0.02, "La": 0.06}, "lowest_empty_state_shares": {"Si": 0.26, "O": 0.6, "Hf": 0.01, "La": 0.13}, "threshold_shift_V": -1.142, "largest_force_left_eV_per_angstrom": 0.052, "dopants": {"La": {"effective_coordination_number": 5.27, "oxygen_bond_angstrom": 2.41, "share_of_its_oxygens_on_Si": 0.33, "share_of_its_oxygens_on_Hf": 0.63}}, "Si_O_Si_bridges": 44, "oxygens_on_one_Si": 8, "O_O_bonds": 0}, "structure_from_the_learned_potentials": {"cell_angstrom": [10.5, 10.5, 30.0], "elements": "Si O O O O O O O O O Si O Si O O Si Si Si O O O O Si O O O O O Si O O Si O O O Si Si O O O O O O O O Si O Si O O Si Si Si O Si Si Si Si O O Si O O Si O O O Si O O Si O O O Hf Hf Hf O O Hf Hf O O O O Hf O O O Hf O O Hf O O O Hf O O Hf Hf Hf O Hf O O O O Hf O Hf O O O Hf Hf O O O O Hf O Hf O Hf O O O O Hf O O O O O O O Hf O O O O Hf Hf La La La O O O O O O O La La La La O O O O La O", "tags": "10111111100010110000100100100100111111000100100010111111100011001100011121121111111122221112121212122121122122222111212221212212122211211121122211111111111111111111", "positions_angstrom": [[5.874, 5.068, 12.239], [1.604, 3.578, 8.832], [9.148, 1.64, 9.751], [10.163, 4.199, 10.288], [6.723, 6.448, 12.402], [8.266, 9.644, 9.961], [6.118, 1.61, 11.984], [5.752, 4.755, 10.641], [4.683, 10.093, 11.103], [5.848, 6.997, 9.195], [1.526, 3.075, 7.299], [8.261, 9.441, 5.568], [7.278, 2.419, 12.796], [1.726, 1.472, 7.234], [4.351, 5.163, 12.875], [9.089, 8.362, 10.444], [8.939, 3.014, 6.214], [4.393, 4.19, 7.241], [9.164, 0.213, 7.691], [5.529, 4.785, 6.183], [2.869, 8.529, 9.859], [5.599, 0.946, 6.397], [9.341, 0.075, 6.074], [1.118, 9.549, 20.882], [7.541, 5.536, 7.752], [2.897, 3.779, 6.636], [2.512, 0.582, 10.085], [0.413, 10.182, 5.812], [8.28, 0.438, 9.012], [1.244, 6.433, 9.167], [4.138, 5.215, 8.474], [7.196, 8.347, 6.2], [2.016, 4.874, 11.219], [9.161, 0.918, 19.288], [8.866, 8.259, 12.04], [8.114, 7.092, 12.969], [1.442, 8.16, 9.202], [6.638, 3.941, 13.103], [1.435, 9.415, 8.052], [3.192, 10.084, 6.164], [8.231, 4.339, 5.511], [7.646, 8.061, 14.209], [5.116, 2.912, 7.937], [6.744, 0.899, 8.726], [8.496, 6.969, 9.857], [7.1, 5.345, 6.193], [7.702, 2.66, 7.238], [7.386, 6.855, 8.696], [0.746, 2.087, 11.39], [7.171, 6.848, 5.513], [1.13, 4.832, 9.825], [4.892, 5.835, 9.746], [9.816, 2.658, 10.83], [7.505, 1.845, 14.254], [3.684, 9.966, 9.823], [8.312, 7.626, 15.685], [4.8, 0.669, 12.373], [1.708, 10.411, 6.795], [7.702, 8.119, 7.73], [9.097, 1.572, 5.422], [1.987, 1.034, 11.582], [2.38, 6.833, 13.046], [4.488, 10.1, 8.392], [6.295, 1.896, 7.535], [0.184, 8.522, 10.197], [8.677, 2.732, 12.004], [5.653, 8.899, 6.218], [4.717, 10.113, 6.783], [10.487, 3.394, 6.725], [3.385, 1.568, 12.299], [3.082, 5.836, 12.013], [3.905, 6.517, 10.8], [4.709, 5.937, 24.577], [9.054, 3.545, 16.119], [4.959, 5.953, 18.906], [6.148, 9.44, 23.051], [10.404, 5.684, 19.29], [3.525, 7.579, 18.432], [1.134, 5.875, 20.916], [7.587, 0.444, 20.4], [2.466, 7.671, 20.375], [3.764, 2.388, 20.595], [3.814, 4.208, 18.794], [6.853, 2.419, 20.716], [2.267, 5.939, 24.526], [0.897, 2.44, 23.045], [9.96, 9.439, 24.577], [5.033, 0.69, 22.759], [6.521, 4.532, 18.719], [2.812, 4.255, 17.007], [8.771, 9.123, 20.192], [10.282, 7.69, 22.763], [2.546, 0.793, 20.4], [5.034, 7.688, 22.764], [6.276, 5.915, 20.913], [10.283, 4.19, 22.761], [0.887, 7.728, 16.883], [2.267, 2.44, 24.519], [6.383, 0.158, 18.851], [8.813, 4.188, 24.154], [6.15, 2.439, 23.056], [7.609, 4.359, 20.4], [9.96, 5.939, 24.577], [7.39, 7.7, 20.479], [3.608, 9.363, 20.392], [5.033, 4.188, 22.763], [2.309, 0.687, 22.564], [8.754, 6.225, 20.298], [0.898, 5.94, 23.051], [2.267, 9.443, 24.524], [3.561, 4.187, 24.151], [7.518, 2.442, 24.533], [7.561, 4.185, 22.57], [1.284, 0.85, 18.792], [2.546, 4.046, 20.472], [4.842, 9.315, 18.706], [7.561, 0.695, 22.57], [9.309, 3.939, 19.471], [7.56, 7.689, 22.569], [4.708, 9.438, 24.575], [3.561, 0.688, 24.149], [6.319, 9.391, 21.012], [6.147, 5.938, 23.053], [1.429, 10.323, 12.499], [3.562, 7.688, 24.152], [7.518, 9.443, 24.524], [7.926, 6.069, 15.825], [2.311, 4.191, 22.565], [1.242, 2.473, 20.948], [8.812, 7.689, 24.153], [9.961, 2.438, 24.574], [10.282, 0.689, 22.759], [2.099, 8.663, 15.466], [4.68, 5.585, 16.812], [4.708, 2.437, 24.578], [0.234, 9.572, 17.266], [6.148, 7.658, 18.88], [10.441, 9.81, 19.221], [7.518, 5.94, 24.526], [3.63, 6.003, 20.503], [1.384, 4.29, 18.7], [2.31, 7.689, 22.569], [0.898, 9.439, 23.049], [8.814, 0.689, 24.154], [2.686, 0.706, 16.485], [10.258, 5.024, 15.144], [5.32, 2.332, 18.648], [4.01, 2.667, 16.555], [2.079, 6.0, 16.094], [3.724, 0.574, 18.535], [9.303, 6.07, 13.25], [0.846, 7.709, 19.032], [10.22, 6.099, 17.366], [6.828, 1.987, 16.907], [10.14, 2.512, 17.877], [6.699, 0.088, 15.653], [4.017, 7.414, 15.534], [6.82, 3.937, 15.873], [9.979, 7.699, 15.356], [1.404, 2.972, 16.287], [4.664, 9.452, 16.664], [4.982, 0.014, 13.828], [0.77, 8.432, 13.367], [7.843, 8.781, 16.656]]}, "structure_after_r2SCAN": {"cell_angstrom": [10.5, 10.5, 30.0], "elements": "Si O O O O O O O O O Si O Si O O Si Si Si O O O O Si O O O O O Si O O Si O O O Si Si O O O O O O O O Si O Si O O Si Si Si O Si Si Si Si O O Si O O Si O O O Si O O Si O O O Hf Hf Hf O O Hf Hf O O O O Hf O O O Hf O O Hf O O O Hf O O Hf Hf Hf O Hf O O O O Hf O Hf O O O Hf Hf O O O O Hf O Hf O Hf O O O O Hf O O O O O O O Hf O O O O Hf Hf La La La O O O O O O O La La La La O O O O La O", "tags": "10111111100010110000100100100100111111000100100010111111100011001100011121121111111122221112121212122121122122222111212221212212122211211121122211111111111111111111", "positions_angstrom": [[5.886, 5.004, 12.207], [1.604, 3.578, 8.832], [9.152, 1.642, 9.724], [10.158, 4.186, 10.284], [6.706, 6.401, 12.343], [8.268, 9.637, 9.944], [6.078, 1.598, 11.909], [5.755, 4.712, 10.602], [4.658, 10.06, 11.073], [5.848, 6.997, 9.195], [1.526, 3.075, 7.299], [8.261, 9.441, 5.568], [7.256, 2.342, 12.76], [1.726, 1.472, 7.234], [4.359, 5.088, 12.838], [9.086, 8.358, 10.436], [8.939, 3.014, 6.214], [4.393, 4.19, 7.241], [9.164, 0.213, 7.691], [5.529, 4.785, 6.183], [2.874, 8.491, 9.82], [5.599, 0.946, 6.397], [9.341, 0.075, 6.074], [0.933, 9.355, 20.771], [7.541, 5.536, 7.752], [2.897, 3.779, 6.636], [2.472, 0.54, 10.057], [0.413, 10.182, 5.812], [8.28, 0.438, 9.012], [1.224, 6.42, 9.14], [4.138, 5.215, 8.474], [7.196, 8.347, 6.2], [2.029, 4.869, 11.188], [8.997, 0.706, 19.18], [8.835, 8.261, 12.02], [8.086, 7.06, 12.916], [1.432, 8.144, 9.19], [6.637, 3.874, 13.077], [1.435, 9.415, 8.052], [3.192, 10.084, 6.164], [8.231, 4.339, 5.511], [7.589, 8.023, 14.145], [5.116, 2.912, 7.937], [6.744, 0.899, 8.726], [8.509, 6.96, 9.837], [7.1, 5.345, 6.193], [7.702, 2.66, 7.238], [7.386, 6.855, 8.696], [0.739, 2.077, 11.383], [7.171, 6.848, 5.513], [1.118, 4.828, 9.82], [4.903, 5.823, 9.746], [9.809, 2.643, 10.824], [7.481, 1.682, 14.173], [3.66, 9.943, 9.808], [8.208, 7.526, 15.621], [4.774, 0.651, 12.325], [1.708, 10.411, 6.795], [7.702, 8.119, 7.73], [9.097, 1.572, 5.422], [1.96, 0.993, 11.563], [2.418, 6.79, 13.044], [4.488, 10.1, 8.392], [6.295, 1.896, 7.535], [0.18, 8.507, 10.186], [8.66, 2.693, 11.981], [5.653, 8.899, 6.218], [4.717, 10.113, 6.783], [10.487, 3.394, 6.725], [3.358, 1.54, 12.249], [3.106, 5.804, 12.001], [3.926, 6.51, 10.803], [4.532, 5.72, 24.465], [8.853, 3.459, 16.086], [4.783, 5.741, 18.839], [5.971, 9.223, 22.938], [10.218, 5.482, 19.184], [3.354, 7.368, 18.338], [0.951, 5.653, 20.804], [7.421, 0.229, 20.278], [2.292, 7.457, 20.277], [3.573, 2.185, 20.512], [3.622, 4.017, 18.706], [6.683, 2.203, 20.593], [2.091, 5.722, 24.414], [0.721, 2.222, 22.933], [9.783, 9.222, 24.465], [4.856, 0.473, 22.647], [6.341, 4.32, 18.601], [2.619, 4.047, 16.913], [8.601, 8.904, 20.054], [10.105, 7.472, 22.65], [2.373, 0.582, 20.312], [4.858, 7.471, 22.651], [6.092, 5.7, 20.793], [10.107, 3.973, 22.649], [0.772, 7.527, 16.817], [2.091, 2.222, 24.406], [6.222, -0.036, 18.732], [8.637, 3.97, 24.042], [5.974, 2.222, 22.943], [7.434, 4.145, 20.284], [9.783, 5.721, 24.464], [7.228, 7.487, 20.367], [3.438, 9.126, 20.325], [4.857, 3.97, 22.65], [2.132, 0.469, 22.451], [8.574, 6.004, 20.196], [0.722, 5.722, 22.939], [2.091, 9.225, 24.411], [3.384, 3.969, 24.039], [7.342, 2.224, 24.421], [7.385, 3.967, 22.458], [1.121, 0.678, 18.703], [2.345, 3.835, 20.369], [4.7, 9.101, 18.652], [7.384, 0.477, 22.458], [9.126, 3.739, 19.354], [7.384, 7.471, 22.457], [4.532, 9.221, 24.462], [3.385, 0.47, 24.036], [6.141, 9.172, 20.884], [5.971, 5.72, 22.94], [1.392, 10.277, 12.46], [3.386, 7.47, 24.04], [7.341, 9.225, 24.411], [7.753, 5.982, 15.685], [2.134, 3.973, 22.452], [1.052, 2.268, 20.839], [8.636, 7.471, 24.041], [9.785, 2.22, 24.462], [10.105, 0.471, 22.647], [1.977, 8.534, 15.386], [4.511, 5.356, 16.696], [4.532, 2.219, 24.465], [0.194, 9.415, 17.164], [5.984, 7.432, 18.767], [10.276, 9.617, 19.11], [7.342, 5.723, 24.413], [3.457, 5.8, 20.427], [1.192, 4.091, 18.578], [2.134, 7.471, 22.456], [0.722, 9.222, 22.937], [8.637, 0.471, 24.041], [2.463, 0.454, 16.478], [10.107, 4.865, 15.067], [5.121, 2.124, 18.572], [3.776, 2.432, 16.507], [1.904, 5.82, 15.999], [3.556, 0.33, 18.496], [9.292, 6.047, 13.143], [0.67, 7.508, 18.938], [10.038, 5.946, 17.27], [6.643, 1.849, 16.821], [9.947, 2.318, 17.758], [6.551, -0.045, 15.589], [3.893, 7.224, 15.474], [6.629, 3.846, 15.864], [9.874, 7.566, 15.304], [1.181, 2.844, 16.144], [4.534, 9.243, 16.593], [4.956, -0.028, 13.756], [0.732, 8.349, 13.339], [7.758, 8.661, 16.622]]}, "run_times": ["melt and quench of 2 cells with the learned potential PET-MAD, 64 runs (164 atoms): 2,375 to 5,383 s each on 4 vCPUs (AMD EPYC, Intel Xeon).", "r²SCAN relaxation, 128 runs (164 atoms): 133 to 978 s each on 16 vCPUs (AMD EPYC, Intel Xeon).", "HSE06 single point, 4 runs (164 atoms): 462 to 799 s each on 16 vCPUs (AMD EPYC, Intel Xeon)."]}